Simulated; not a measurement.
{"series": "CCH2OH*, on the clean faces of conductors", "what_changes": "the face", "about": "These values are gathered from the members' own records, and the series may have further members that aren't given here. A pair of members is compared in the methods that have both. The methods disagree on it if two put it in opposite orders, each by more than any stated margin, and it's otherwise too close to tell if one is within that margin. Signs are counted likewise. A percentage is null where the mean size is within the margin. Agreement between methods doesn't show that they're right.", "quantities": [{"quantity": "the energy of 2 CH4(g) + H2O(g) → CCH2OH* + 3.5 H2(g), in eV", "methods_and_checks": ["Plane-wave PAW DFT. rev-vdW-DF2 made the structures and vibrations, from starts that learned potentials proposed, and r²SCAN+rVV10, optB88-vdW and RPBE are single points on those structures. optB88-vdW is close kin to rev-vdW-DF2, so their agreement shows little, and RPBE has no dispersion, so it binds large fragments too weakly. A star marks what is adsorbed. Each fragment is alone in its cell on a clean face, where a film that grows is crowded and rough. Energies are electronic, with no zero-point energy unless they say so. Against 9 binding energies of H, O and small molecules on Ru, Rh and Ir, derived from measurements, the mean absolute error was 0.33 eV (29% of the mean size) in rev-vdW-DF2, 0.49 (43%) in r²SCAN+rVV10, 0.33 (29%) in optB88-vdW and 0.29 (25%) in RPBE. In rev-vdW-DF2, all of them were too strong. RPBE's error is mostly that of NH₃ and two alkanes, which it binds too weakly or not at all. In rev-vdW-DF2, 7 differences between them of over 0.2 eV (0.61 on average) were 25% off, and 100% had the right sign. So rev-vdW-DF2 missed our pass mark (0.2 eV and 25%, with differences under 50% off and 85% right in sign). Trends between faces are barely tested. No measured case had a halogen, a precursor or a large ligand, or was on Mo or a compound."], "members": [{"member": "Co(0001)", "rev-vdW-DF2": 2.24, "r²SCAN+rVV10": 2.83, "optB88-vdW": 2.23, "RPBE": 3.23}, {"member": "Ir(111)", "rev-vdW-DF2": 1.6, "r²SCAN+rVV10": 1.72, "optB88-vdW": 1.63, "RPBE": 2.53}, {"member": "Ru(0001)", "rev-vdW-DF2": 1.68, "r²SCAN+rVV10": 1.78, "optB88-vdW": 1.71, "RPBE": 2.78}], "agreement": {"margin": 0.05, "all methods but RPBE": {"on_each_member's_sign": {"agree": 3, "disagree": 0}, "on_each_pair's_order": {"agree": 3, "disagree": 0}}, "all methods": {"on_each_member's_sign": {"agree": 3, "disagree": 0}, "on_each_pair's_order": {"agree": 3, "disagree": 0}}, "r²SCAN+rVV10 against rev-vdW-DF2": {"on_each_member's_sign": {"agree": 3, "disagree": 0}, "on_each_pair's_order": {"agree": 3, "disagree": 0}, "mean_difference": 0.27, "mean_absolute_difference_as_percent_of_the_mean_size": 14.7, "mean_absolute_difference_in_changes_between_members_as_percent_of_their_mean_size": 76.6}, "optB88-vdW against rev-vdW-DF2": {"on_each_member's_sign": {"agree": 3, "disagree": 0}, "on_each_pair's_order": {"agree": 3, "disagree": 0}, "mean_difference": 0.0167, "mean_absolute_difference_as_percent_of_the_mean_size": 1.3, "mean_absolute_difference_in_changes_between_members_as_percent_of_their_mean_size": 6.3}, "RPBE against rev-vdW-DF2": {"on_each_member's_sign": {"agree": 3, "disagree": 0}, "on_each_pair's_order": {"agree": 3, "disagree": 0}, "mean_difference": 1.01, "mean_absolute_difference_as_percent_of_the_mean_size": 54.7, "mean_absolute_difference_in_changes_between_members_as_percent_of_their_mean_size": 26.6}}}]}